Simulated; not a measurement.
{"formula": "Ga2S3", "space_group": "Cc", "property": "effective masses", "method": {"name": "r²SCAN without spin–orbit coupling or phonons, as the bare bands' conductivity masses, averaged over each edge's carriers at 300 K", "program": "The DFT code and BoltzTraP2 26.3.1", "known_error": "In our tests against HSE06 with spin–orbit coupling, r²SCAN's mean masses were 8% off for the electrons of 12 semiconductors and 13% off for the holes of nine, which were mostly too light."}, "notes": ["A carrier's mass is the harmonic mean over directions.", "The distance to the next band is the least at one k-point, among the states within 0.1 eV of the edge.", "The remaining notes are on the crystal's structure and ground state.", "A crystal with this formula and space group has been made, but this one began from another, predicted structure, and needn't have the same arrangement of atoms.", "The gap in r²SCAN is typically 20 to 30% too narrow, by our tests."], "values": {"electron_mass_mₑ": 0.29, "electron_masses_by_direction_mₑ": {"at 20° from the normal to the ab plane": 0.23, "at 20° from a": 0.31, "along b": 0.37}, "electron_density_of_states_mass_mₑ": 0.28, "effective_density_of_conduction_states_at_300_K_per_cm3": 3.8e+18, "conduction_bottom_at": "Γ", "distance_to_the_next_conduction_band_eV": 0.59, "hole_mass_mₑ": 1.3, "hole_masses_by_direction_mₑ": {"at 8° from the normal to the ab plane": 0.53, "along b": 4.6, "at 8° from a": 6.7}, "hole_density_of_states_mass_mₑ": 2.5, "effective_density_of_valence_states_at_300_K_per_cm3": 1e+20, "valence_top_at": "Γ", "distance_to_the_next_valence_band_eV": 0.14}, "structure": {"cell": {"a": 6.416, "b": 11.271, "c": 6.377, "beta": 108.69}, "sites": [["Ga", "4a", 0, 0.0841, 0], ["Ga", "4a", 0.0325, 0.2531, 0.5038], ["S", "4a", 0.1381, 0.413, 0.3655], ["S", "4a", 0.1489, 0.251, 0.8872], ["S", "4a", 0.1527, 0.0795, 0.3826]], "relaxed_in": "r²SCAN", "starting_structure": "a calculated one from the Materials Project"}, "ground_state": {"method": "r²SCAN", "program": "dft", "energy_above_hull_meV_per_atom": 0, "magnetic_order": "none"}, "run_times": {"this_property": ["r²SCAN single point with band energies (10 atoms, 36 k-points, bands at 88 k-points): 20 s on 4 vCPUs (AMD EPYC).", "r²SCAN single point with band energies, 4 runs (10 atoms, 36 k-points): from 12 s (bands at 320 k-points) to 20 s (bands at 260 k-points) on 16 vCPUs (AMD EPYC), summing to 64 s.", "BoltzTraP2, band interpolation and Boltzmann transport (10 atoms, 3 bands, 606 irreducible k-points): 7 s on 4 vCPUs (Intel Xeon).", "Together these used 19 vCPU-minutes."]}}